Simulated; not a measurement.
{"formula": "Fe2AlSi", "space_group": "Fm-3m", "property": "magnetocrystalline anisotropy and orbital moments", "method": {"name": "r²SCAN with spin–orbit coupling, by second variation with a local stand-in for r²SCAN's exchange–correlation kernel in the spins' response", "program": "dft", "known_error": "We haven't tested its orbital moments against measurements."}, "notes": ["Orbital moments are means over a site's atoms, within atomic spheres, in second variation, and positive where parallel to the atom's spin.", "The finest k-mesh has 1,024 points, with 37 empty bands and a smearing of 0.1 eV.", "The remaining notes are on the crystal's structure and ground state.", "r²SCAN puts the magnetic metals Cr, Fe and Co too low in energy beside many of their compounds, so one that has been made can seem unstable, most of all where that element is among its competing phases."], "caution": "The crystal's structure or ground state is in some doubt; see the notes after the results.", "structure": {"cell": {"a": 5.55}, "sites": [["Fe", "8c", 0.25, 0.25, 0.25], ["Al", "4a", 0, 0, 0], ["Si", "4b", 0.5, 0.5, 0.5]], "relaxed_in": "r²SCAN", "starting_structure": "a calculated one from the Alexandria database"}, "values": {"anisotropy_constant_MJ_per_m3": null, "spin_magnetisation_T": 0.1, "orbital_moments_μB": {"spins along a": {"Fe": 0.013}}}, "ground_state": {"method": "r²SCAN", "program": "dft", "energy_above_hull_meV_per_atom": 33, "magnetic_order": "ferromagnetic", "kind_of_order_is_decided_in_this_method": false}, "notes_on_the_results": {"notes": ["Spin–orbit coupling is added to the collinear state by second variation. In r²SCAN the spin moments within atomic spheres are Fe 0.21 μB.", "The crystal and its order are cubic, so to second order in the coupling no direction is favoured. The fourth-order constant that is left isn't calculated. In a metal it is usually some hundredths of a MJ/m³, but can be much more where an atom has a large orbital moment.", "The remaining notes are on the crystal's structure and ground state.", "The magnetic order is undecided, since the lowest states are too close to rank with confidence. DFT often gives a metal weak moments that the real one lacks, so this one's may not be real."]}, "run_times": {"this_property": ["r²SCAN single point with force-theorem magnetic anisotropy (4 atoms, 1,024 k-points, spin-polarised): 16 s on 4 vCPUs (AMD EPYC)."]}}